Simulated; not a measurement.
{"formula": "BaAg3Si", "space_group": "P4/nmm", "property": "electric field gradients and quadrupole couplings", "method": {"name": "r²SCAN", "program": "dft", "known_error": "In our tests on 74 crystals, 83 quadrupole couplings of various elements lay typically 10% from the measured ones, and within 25% four times in five, though small ones can be far off."}, "notes": ["The gradients are for atoms at rest. Vzz is the tensor's principal value of largest size. A coupling is the size of eQVzz/h, for the isotope's tabulated quadrupole moment Q (Stone, IAEA, INDC(NDS)-0833, 2021). A site's number counts its element's sites in the structure's order."], "caution": "Some of these results are doubtful; see the notes after them.", "structure": {"origin_choice": 2, "cell": {"a": 6.427, "c": 5.608}, "sites": [["Ba", "2a", 0.75, 0.25, 0], ["Ag", "2c", 0.25, 0.25, 0.1884], ["Ag", "4e", 0, 0, 0.5], ["Si", "2c", 0.25, 0.25, 0.719]], "relaxed_in": "r²SCAN", "starting_structure": "a calculated one from the Open Quantum Materials Database"}, "values": {"sites": {"Ba": {"Vzz_1e21_V_per_m2": -0.79, "asymmetry": 0.0, "Vzz_axis": "along c", "isotope": "137Ba", "quadrupole_coupling_size_MHz": 4.49, "highest_NQR_line_MHz": 2.24}, "Ag1": {"Vzz_1e21_V_per_m2": -12.1, "asymmetry": 0.0}, "Ag2": {"Vzz_1e21_V_per_m2": -13.0, "asymmetry": 0.19}, "Si": {"Vzz_1e21_V_per_m2": 2.18, "asymmetry": 0.0}}}, "ground_state": {"method": "r²SCAN", "program": "dft", "energy_above_hull_meV_per_atom": 39, "magnetic_order": "none"}, "notes_on_the_results": {"notes": ["At Ag1, Ag2 and Si, a coarser mesh of k-points may change the gradient by up to a quarter, or by 0.04 × 10²¹ V/m² where it is small."]}, "run_times": {"this_property": ["r²SCAN single point with electric field gradients (10 atoms, 1,620 k-points): 14 s on 16 vCPUs (AMD EPYC).", "r²SCAN single point with electric field gradients (10 atoms, 784 k-points): 45 s on 4 vCPUs (AMD EPYC).", "Together these used 6.7 vCPU-minutes."]}}